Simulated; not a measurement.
{"material": "amorphous SiO₂/largely crystalline HfO₂ with an oxide layer of 50% Be and 50% Tm", "family": "dipole layers between amorphous silica and largely crystalline hafnia", "design": {"dopant": "Be", "codopant": "Tm", "share": 50}, "added_cations_1e14_per_cm2": {"Be": 3.63, "Tm": 3.63}, "method": "Learned potentials made this structure. NEP89 quenched the two films, and PET-MAD relaxed them, and then, with every mass set to 25 u, melted the middle of the stack at 5000 K, held it at 3200 K for 4.5 ps, cooled it to 1400 K in 9 ps and then to 100 K, and relaxed it. r²SCAN in our DFT code at 500 eV (PAW, Γ point, dipole correction) then relaxed it for up to 12 steps, towards 0.12 eV/Å. Atoms tagged 0 stayed where the potentials put them, and those tagged 2 moved as one body. The undoped stacks' and crystalline oxides' values were calculated beforehand in our DFT code, with the same PAW files. A threshold shift is the vacuum step of a blank, which is the same stack with a layer of HfO₂, less this stack's. The learned potential is poor for open 4f shells, so it melted Lu in place of Tm, and only the DFT relaxation tells the two apart. There Tm is trivalent, with its 4f electrons held in the core, so their levels are left out of the gap.", "check_against_measurements": "This method missed its check: for six elements, differences between mean shifts were 0.32 V off, where 0.25 was allowed and predicting no change gives 0.44. That supports a large change's direction, and not its size. The other quantities are unchecked. No measured shift was compared for Be. No measured shift was compared for Tm.", "limits": "There is no silicon channel, gate metal or fixed charge, and the layer was put at the interface by hand. The potentials have no explicit long-range electrostatics. PET-MAD's energies favour large dipoles more than r²SCAN's do, so it probably exaggerates differences between layers. The slab's free faces can set its gap. The melt's height is fixed by an assumed volume for each oxide, which the added thickness mostly repeats.", "note": "This is one small glass. Its step scatters from glass to glass by 0.6 to 1.2 V, depending on the layer, so only the mean of many is a prediction. A state's shares are as our DFT code divides it among the atoms, and another division would give other shares.", "caution": "Some of these results are doubtful; see the notes after them.", "zero_of_the_shifts": "The blank only adds HfO₂ to HfO₂, which should shift nothing, yet its vacuum step lies 0.26 ± 0.05 V from that of the stack with no layer, for an unknown cause. So the zero of these shifts is unsure by about that much, and those from the blank were mostly more negative than the measured ones. This layer's mean shift is negative from the blank and positive from the stack with no layer, so the calculation doesn't show which way it moves a threshold.", "threshold_shift_of_all_cells_V": {"mean": -0.06, "standard_error": 0.083, "cells": 127, "mean_from_the_stack_with_no_layer": 0.203}, "r2SCAN": {"vacuum_step_hafnia_less_silica_eV": -2.119, "slab_gap_eV": 3.589, "highest_filled_state_shares": {"Si": 0.02, "O": 0.95, "Hf": 0.01, "Tm": 0.01, "Be": 0.01}, "lowest_empty_state_shares": {"Si": 0.45, "O": 0.55, "Hf": 0.0, "Tm": 0.0, "Be": 0.0}, "threshold_shift_V": 0.639, "largest_force_left_eV_per_angstrom": 0.097, "dopants": {"Be": {"effective_coordination_number": 3.11, "oxygen_bond_angstrom": 1.545, "share_of_its_oxygens_on_Si": 0.45, "share_of_its_oxygens_on_Hf": 0.55}, "Tm": {"effective_coordination_number": 5.76, "oxygen_bond_angstrom": 2.226, "share_of_its_oxygens_on_Si": 0.5, "share_of_its_oxygens_on_Hf": 0.44}}, "Si_O_Si_bridges": 39, "oxygens_on_one_Si": 17, "O_O_bonds": 0}, "structure_from_the_learned_potentials": {"cell_angstrom": [10.5, 10.5, 28.0], "elements": "Si O Si O O O O O O Si O O Si O O O Si O O O Si O O O Si O O O O O Si O Si Si Si Si Si Si O O O O O Si Si O O O Si O O Si O Si Si O O Si O Si O O O O Si O O O O O Si O O Hf O O O O O O O O Hf Hf O Hf O O Hf O O O O O O O O O Hf Hf Hf Hf Hf Hf Hf O Hf O O O O O Hf Hf Hf Hf O O O Hf O O O Hf O O O Hf O O O O O Hf Hf O O O O Hf O Hf O O Tm O Be Tm O O Be O O O Be O O Be Tm O Tm O", "tags": "001010011000010001111111000001010000111000110110110101100110010001101110211221221112112121212112221212111221111211212211222211222212122112121221111111111111111111", "positions_angstrom": [[4.132, 8.754, 5.734], [2.688, 8.373, 5.032], [9.869, 8.516, 12.316], [7.721, 10.191, 6.095], [8.373, 9.006, 11.753], [3.812, 10.216, 6.342], [1.936, 1.716, 5.852], [4.057, 2.007, 10.528], [5.857, 8.54, 10.807], [5.612, 3.394, 6.446], [0.353, 2.418, 7.942], [10.269, 0.332, 6.448], [8.254, 7.881, 8.269], [9.288, 2.852, 10.1], [8.756, 3.938, 7.704], [3.432, 5.638, 8.152], [9.342, 2.672, 8.536], [2.528, 1.178, 12.692], [2.134, 7.063, 12.184], [8.856, 2.939, 14.907], [4.549, 9.168, 10.11], [6.773, 10.321, 14.175], [5.823, 5.344, 14.482], [10.111, 7.158, 11.448], [0.407, 1.832, 6.404], [3.043, 1.366, 8.122], [9.001, 9.326, 8.252], [4.945, 4.82, 6.022], [0.233, 7.231, 5.354], [0.617, 9.498, 12.309], [9.237, 6.753, 5.792], [3.553, 8.055, 9.476], [8.638, 3.799, 6.078], [2.546, 6.866, 8.777], [3.883, 5.871, 6.597], [1.753, 7.31, 5.879], [0.988, 6.292, 11.323], [9.24, 4.466, 15.384], [4.996, 0.006, 9.177], [9.83, 2.774, 5.577], [2.514, 5.866, 5.702], [5.71, 3.415, 8.05], [2.93, 3.42, 13.999], [1.975, 2.132, 13.903], [7.04, 8.724, 5.876], [0.418, 3.129, 17.291], [9.74, 0.427, 14.731], [8.46, 1.379, 8.058], [3.886, 1.031, 11.835], [8.661, 1.662, 12.605], [4.424, 7.41, 6.622], [7.305, 7.881, 11.217], [5.634, 8.903, 5.072], [7.033, 6.35, 14.094], [9.528, 1.846, 13.929], [9.16, 6.843, 7.415], [8.917, 5.226, 5.364], [4.414, 1.552, 9.021], [7.868, 7.348, 9.762], [3.354, 1.25, 6.553], [6.888, 8.104, 7.398], [1.448, 6.282, 9.76], [7.098, 3.296, 5.781], [4.581, 2.198, 6.042], [8.854, 0.055, 7.208], [1.622, 9.335, 15.379], [4.041, 10.203, 14.577], [1.863, 7.658, 7.499], [7.056, 6.845, 12.489], [8.384, 5.511, 14.495], [5.377, 0.585, 14.268], [8.114, 7.74, 5.129], [9.136, 1.598, 22.914], [6.497, 1.531, 17.295], [8.051, 4.935, 19.358], [6.327, 1.596, 22.964], [9.137, 5.1, 22.911], [7.999, 8.816, 19.309], [1.397, 3.347, 21.152], [3.892, 8.596, 22.915], [5.7, 10.196, 17.309], [0.102, 5.061, 19.046], [1.571, 8.668, 17.496], [10.431, 10.345, 22.54], [5.38, 5.117, 19.167], [4.239, 3.436, 18.877], [3.887, 1.603, 22.91], [0.577, 6.948, 17.324], [7.764, 1.597, 21.441], [5.312, 1.612, 18.893], [3.928, 6.846, 20.955], [5.334, 8.548, 19.174], [9.143, 8.598, 22.914], [2.986, 10.442, 17.257], [3.189, 5.28, 15.907], [3.884, 5.1, 22.915], [6.326, 5.096, 22.965], [3.922, 3.354, 20.955], [6.913, 5.247, 17.764], [5.181, 6.847, 22.541], [6.801, 8.462, 17.708], [2.516, 5.098, 21.439], [9.542, 3.378, 18.774], [9.697, 6.856, 18.863], [4.183, 6.841, 18.848], [6.647, 3.347, 21.151], [10.434, 6.847, 22.536], [0.067, 1.544, 19.189], [3.056, 7.257, 14.432], [8.081, 1.66, 18.58], [0.894, 4.896, 12.08], [9.173, 3.346, 20.957], [1.629, 1.618, 17.733], [8.267, 9.295, 14.869], [7.764, 5.097, 21.44], [4.229, 10.271, 18.873], [9.176, 10.346, 20.957], [1.078, 5.098, 22.962], [5.838, 3.527, 17.23], [9.413, 10.374, 18.716], [1.077, 1.596, 22.968], [6.333, 8.598, 22.966], [6.65, 10.346, 21.148], [5.177, 3.347, 22.538], [0.301, 4.923, 15.309], [7.046, 7.702, 15.067], [6.652, 6.848, 21.154], [5.184, 10.345, 22.539], [1.4, 10.348, 21.152], [3.927, 10.344, 20.958], [0.079, 8.731, 18.998], [9.177, 6.848, 20.954], [0.358, 0.015, 17.154], [2.52, 8.598, 21.441], [2.513, 1.598, 21.441], [2.826, 1.554, 19.36], [2.863, 5.129, 19.163], [1.403, 6.849, 21.146], [8.256, 9.794, 16.876], [10.427, 3.346, 22.541], [3.202, 7.475, 17.16], [7.769, 8.597, 21.442], [1.084, 8.596, 22.964], [2.76, 8.673, 19.286], [1.54, 4.966, 17.276], [1.876, 1.27, 15.326], [0.594, 0.055, 15.515], [2.44, 8.88, 13.229], [0.465, 2.466, 13.516], [5.662, 6.789, 17.341], [3.425, 6.798, 15.78], [8.194, 6.901, 17.561], [5.136, 1.308, 12.806], [5.558, 1.769, 15.39], [2.883, 10.379, 15.629], [8.612, 4.3, 16.937], [9.56, 8.199, 13.898], [8.988, 2.246, 11.339], [1.912, 5.464, 13.863], [3.757, 9.936, 11.381], [4.617, 3.847, 15.324], [3.094, 3.073, 17.276]]}, "structure_after_r2SCAN": {"cell_angstrom": [10.5, 10.5, 28.0], "elements": "Si O Si O O O O O O Si O O Si O O O Si O O O Si O O O Si O O O O O Si O Si Si Si Si Si Si O O O O O Si Si O O O Si O O Si O Si Si O O Si O Si O O O O Si O O O O O Si O O Hf O O O O O O O O Hf Hf O Hf O O Hf O O O O O O O O O Hf Hf Hf Hf Hf Hf Hf O Hf O O O O O Hf Hf Hf Hf O O O Hf O O O Hf O O O Hf O O O O O Hf Hf O O O O Hf O Hf O O Tm O Be Tm O O Be O O O Be O O Be Tm O Tm O", "tags": "001010011000010001111111000001010000111000110110110101100110010001101110211221221112112121212112221212111221111211212211222211222212122112121221111111111111111111", "positions_angstrom": [[4.132, 8.754, 5.734], [2.688, 8.373, 5.032], [9.876, 8.939, 12.051], [7.721, 10.191, 6.095], [8.333, 9.342, 11.548], [3.812, 10.216, 6.342], [1.936, 1.716, 5.852], [4.196, 2.273, 10.36], [5.844, 8.744, 10.691], [5.612, 3.394, 6.446], [0.353, 2.418, 7.942], [10.269, 0.332, 6.448], [8.254, 7.881, 8.269], [9.292, 2.928, 10.081], [8.756, 3.938, 7.704], [3.432, 5.638, 8.152], [9.342, 2.672, 8.536], [2.682, 1.519, 12.548], [2.044, 7.464, 12.052], [9.081, 3.371, 14.804], [4.546, 9.358, 9.961], [6.918, 10.75, 14.133], [5.973, 5.809, 14.568], [10.1, 7.581, 11.179], [0.407, 1.832, 6.404], [3.043, 1.366, 8.122], [9.001, 9.326, 8.252], [4.945, 4.82, 6.022], [0.233, 7.231, 5.354], [0.597, 9.954, 12.005], [9.237, 6.753, 5.792], [3.556, 8.165, 9.417], [8.638, 3.799, 6.078], [2.546, 6.866, 8.777], [3.883, 5.871, 6.597], [1.753, 7.31, 5.879], [0.899, 6.619, 11.261], [9.394, 4.918, 15.244], [5.08, 0.196, 9.057], [9.83, 2.774, 5.577], [2.514, 5.866, 5.702], [5.71, 3.415, 8.05], [3.023, 3.853, 13.778], [2.095, 2.546, 13.681], [7.04, 8.724, 5.876], [0.584, 3.674, 17.151], [9.92, 0.855, 14.62], [8.46, 1.379, 8.058], [4.022, 1.309, 11.658], [8.619, 1.97, 12.645], [4.424, 7.41, 6.622], [7.293, 8.139, 11.126], [5.634, 8.903, 5.072], [7.155, 6.785, 14.055], [9.664, 2.251, 13.807], [9.16, 6.843, 7.415], [8.917, 5.226, 5.364], [4.526, 1.772, 8.858], [7.834, 7.411, 9.76], [3.354, 1.25, 6.553], [6.888, 8.104, 7.398], [1.457, 6.307, 9.764], [7.098, 3.296, 5.781], [4.581, 2.198, 6.042], [8.854, 0.055, 7.208], [1.75, 9.827, 15.223], [4.181, 10.635, 14.452], [1.863, 7.658, 7.499], [7.086, 7.186, 12.45], [8.52, 5.942, 14.364], [5.511, 0.999, 14.127], [8.114, 7.74, 5.129], [9.276, 2.151, 22.723], [6.644, 2.067, 17.118], [8.166, 5.47, 19.166], [6.467, 2.149, 22.773], [9.277, 5.654, 22.72], [8.15, 9.331, 19.131], [1.537, 3.9, 20.961], [4.032, 9.15, 22.724], [5.874, 10.733, 17.147], [0.223, 5.609, 18.875], [1.708, 9.186, 17.328], [10.571, 10.898, 22.35], [5.518, 5.648, 18.976], [4.388, 3.962, 18.692], [4.027, 2.156, 22.719], [0.68, 7.491, 17.135], [7.904, 2.151, 21.25], [5.464, 2.142, 18.722], [4.068, 7.399, 20.764], [5.478, 9.082, 18.991], [9.283, 9.152, 22.723], [3.146, 10.964, 17.079], [3.28, 5.789, 15.692], [4.024, 5.654, 22.724], [6.466, 5.649, 22.774], [4.062, 3.907, 20.764], [7.031, 5.765, 17.556], [5.321, 7.4, 22.35], [6.95, 8.982, 17.52], [2.656, 5.652, 21.248], [9.682, 3.908, 18.602], [9.817, 7.397, 18.68], [4.324, 7.378, 18.655], [6.787, 3.901, 20.96], [10.574, 7.4, 22.345], [0.218, 2.075, 19.019], [3.182, 7.764, 14.216], [8.228, 2.18, 18.395], [0.726, 5.321, 12.153], [9.313, 3.899, 20.766], [1.779, 2.154, 17.552], [8.451, 9.737, 14.713], [7.904, 5.651, 21.249], [4.394, 10.803, 18.683], [9.316, 10.899, 20.766], [1.218, 5.651, 22.771], [5.959, 4.027, 17.062], [9.569, 10.897, 18.539], [1.217, 2.149, 22.777], [6.473, 9.152, 22.775], [6.79, 10.9, 20.958], [5.316, 3.901, 22.348], [0.436, 5.401, 15.193], [7.224, 8.165, 14.976], [6.792, 7.402, 20.963], [5.324, 10.899, 22.348], [1.54, 10.901, 20.961], [4.067, 10.897, 20.767], [0.234, 9.262, 18.839], [9.317, 7.402, 20.763], [0.524, 0.544, 17.005], [2.659, 9.152, 21.25], [2.653, 2.151, 21.25], [2.975, 2.119, 19.173], [3.003, 5.664, 18.984], [1.543, 7.402, 20.956], [8.459, 10.25, 16.715], [10.567, 3.899, 22.35], [3.31, 7.958, 16.965], [7.909, 9.151, 21.251], [1.224, 9.149, 22.773], [2.912, 9.207, 19.097], [1.673, 5.525, 17.121], [2.011, 1.756, 15.149], [0.765, 0.558, 15.388], [2.422, 9.334, 13.026], [0.577, 2.796, 13.254], [5.79, 7.327, 17.174], [3.555, 7.302, 15.566], [8.324, 7.405, 17.388], [5.294, 1.581, 12.604], [5.672, 2.238, 15.198], [3.025, 10.848, 15.459], [8.742, 4.774, 16.784], [9.67, 8.628, 13.654], [8.892, 2.373, 11.308], [2.02, 5.932, 13.728], [3.797, 10.213, 11.226], [4.668, 4.279, 15.202], [3.267, 3.596, 17.067]]}, "notes_on_the_results": {"known_limit": "Where our DFT code holds a lanthanide's 4f shell in the core, it uses pslibrary's PAW files with an added f projector. That projector was set by agreement with VASP, so a repeat in VASP isn't wholly independent. "}, "run_times": ["melt and quench of 2 cells with the learned potential PET-MAD, 64 runs (162 atoms): 2,083 to 5,245 s each on 4 vCPUs (AMD EPYC, Intel Xeon).", "r²SCAN relaxation in our DFT code, 128 runs (162 atoms): 116 to 1,040 s each on 16 vCPUs (AMD EPYC, Intel Xeon).", "HSE06 single point in our DFT code, 4 runs (162 atoms): 441 to 1,067 s each on 16 vCPUs (AMD EPYC, Intel Xeon)."]}